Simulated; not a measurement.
{"formula": "Ca2Pd4SnGe3", "space_group": "P-4m2", "property": "relaxed structure and formation energy", "method": {"name": "r²SCAN", "program": "dft", "known_error": "On alloys and other crystals with few anions or none in our tests, it missed measured formation enthalpies by 0.05 eV per atom and volumes by 1.5% on average. Its competing phases and elements may have used any of our builds. Put on one zero, their energies agreed within 0.13 meV per atom in nine of ten, but about one magnetic run in fifty ended in another state."}, "notes": ["A learned potential took the relaxation's first steps, and DFT finished it. No distortion of lower symmetry was looked for, except any that an order of spins or orbitals brings, so the crystal may be unstable against one.", "The values with spin–orbit coupling rest on a further run, with no atom moved. All the others leave it out.", "The hull is built from a list of measured and predicted phases of these elements, in the same method. Most of those were relaxed by a learned potential and then loosely by DFT, which in a few left the potential's cell as it was.", "In our tests the cohesive energies of 22 transition metals missed by 0.4 eV per atom on average, and a compound carries its elements' errors in proportion.", "The states at the Fermi level are averaged over about 0.1 eV.", "A label such as Pd1 counts that element's sites, in the structure's order.", "Our list of phases has no other structure of this formula, so none was compared.", "r²SCAN puts grey tin, the reference for Sn, about 0.1 eV per atom too far below white tin, the metal (against the real difference in Mehl et al., arXiv:2010.07168). So a metal's formation energy can be about 0.1 eV too high for each Sn atom, as our fit to measured intermetallics also finds, with a wide scatter. That changes its energy above the hull only where elemental Sn is a competing phase."], "structure": {"cell": {"a": 4.302, "c": 10.575}, "sites": [["Ca", "2g", 0, 0.5, 0.2417], ["Pd", "1a", 0, 0, 0], ["Pd", "1b", 0.5, 0.5, 0], ["Pd", "2g", 0, 0.5, 0.6462], ["Sn", "1c", 0.5, 0.5, 0.5], ["Ge", "1d", 0, 0, 0.5], ["Ge", "2g", 0, 0.5, 0.8777]], "relaxed_in": "r²SCAN", "before_relaxation": {"source": "a calculated one from the Alexandria database", "space_group": "P-4m2", "cell": {"a": 4.327, "c": 10.717}, "sites": [["Ca", "2g", 0, 0.5, 0.2415], ["Pd", "1a", 0, 0, 0], ["Pd", "1b", 0.5, 0.5, 0], ["Pd", "2g", 0, 0.5, 0.6477], ["Sn", "1c", 0.5, 0.5, 0.5], ["Ge", "1d", 0, 0, 0.5], ["Ge", "2g", 0, 0.5, 0.8772]]}}, "values": {"formation_energy_eV_per_atom": -0.695, "energy_above_hull_meV_per_atom": 30, "cohesive_energy_eV_per_atom": 4.24, "band_gap_eV": 0.0, "states_at_fermi_level_per_eV_per_atom": 0.42, "unenhanced_sommerfeld_coefficient_mJ_per_K2_per_mol_of_atoms": 0.98, "density_g_per_cm3": 7.15, "volume_Å3_per_atom": 19.57, "magnetic_order": "none", "formation_energy_with_spin_orbit_eV_per_atom": -0.692, "band_gap_with_spin_orbit_eV": 0.0, "states_at_fermi_level_with_spin_orbit_per_eV_per_atom": 0.42, "dimensions_of_bonding": 3, "is_polar": false, "nearest_neighbours_Å": {"Pd–Ge": 2.45, "Pd–Sn": 2.65, "Ca–Pd": 3.26}, "neighbours": {"Ca": "8 Pd (4 at 3.26 and 4 at 3.34 Å), 6 Ge (4 at 3.29 and 2 at 3.48 Å) and 2 Sn at 3.48 Å [1 more Ge at 3.85 Å]", "Pd1 and Pd2": "4 Ge at 2.51 Å, 4 Pd at 3.04 Å and 4 Ca at 3.34 Å", "Pd3": "3 Ge (1 at 2.45 and 2 at 2.65 Å), 2 Sn at 2.65 Å and 4 Ca at 3.26 Å", "Sn": "4 Pd at 2.65 Å, 4 Ge at 3.04 Å and 4 Ca at 3.48 Å [distorted cuboctahedron]", "Ge1": "4 Pd at 2.65 Å, 4 Sn at 3.04 Å and 4 Ca at 3.48 Å [distorted cuboctahedron]", "Ge2": "5 Pd (1 at 2.45 and 4 at 2.51 Å) and 4 Ca at 3.29 Å [1 more Ca at 3.85 Å]"}, "shortest_distances_of_other_pairs_Å": {"Ge–Ge": 3.99}, "lowest_mixture_of_other_formulas": [{"formula": "Ca5Pd6Ge6", "space_group": "Im-3m", "share_of_atoms": 0.425, "formation_energy_eV_per_atom": -0.825, "structure_is_from": "the Materials Project"}, {"formula": "CaPd2Ge2", "space_group": "I4/mmm", "share_of_atoms": 0.375, "formation_energy_eV_per_atom": -0.729, "structure_is_from": "the Materials Project"}, {"formula": "PdSn", "space_group": "Pnma", "share_of_atoms": 0.2, "formation_energy_eV_per_atom": -0.503, "structure_is_from": "the Materials Project"}], "energy_above_that_mixture_meV_per_atom": 30}, "notes_on_the_results": {"notes": ["The formation energy is relative to fcc Ca, fcc Pd (ferromagnetic in r²SCAN, unlike the real metal; the moments lower that metal by about 10 meV per Pd atom), grey Sn and diamond Ge.", "No lower state came from starting with parallel spins."]}, "run_times": {"relaxation_and_ground_state": ["The learned potential PET-MAD, first guess at the structure, which DFT may not use (10 atoms): 15 s on 4 vCPUs (AMD EPYC).", "r²SCAN single point, 5 runs (10 atoms): from 14 s (192 k-points, light settings) to 26 s (192 k-points, spin-polarised, light settings) on 4 vCPUs (AMD EPYC), summing to 1.7 min.", "r²SCAN relaxation (10 atoms, 196 k-points, 5 steps): 32 s on 4 vCPUs (AMD EPYC).", "r²SCAN single point with band energies (10 atoms, 256 k-points, bands at 115 k-points): 15 s on 16 vCPUs (AMD EPYC).", "r²SCAN single point with density of states (10 atoms, 147 k-points, 1,176-point k-mesh for the density of states): 14 s on 16 vCPUs (AMD EPYC).", "r²SCAN+SOC single point with density of states (10 atoms, 147 k-points, 1,176-point k-mesh for the density of states): 54 s on 16 vCPUs (AMD EPYC).", "Together these used 32 vCPU-minutes."]}}